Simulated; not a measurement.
{"formula": "CuFeCl4", "space_group": "P-42c", "property": "effective masses", "method": {"name": "r²SCAN+U+rVV10 without spin–orbit coupling or phonons, as the bare bands' conductivity masses, averaged over each edge's carriers at 300 K", "program": "The DFT code and BoltzTraP2 26.3.1"}, "notes": ["A carrier's mass is the harmonic mean over directions.", "The distance to the next band is the least at one k-point, among the states within 0.1 eV of the edge.", "The moments are held in their order, which a real crystal may have lost at 300 K. Another order, even of nearly the same energy, can halve or double a heavy mass.", "The magnetic cell is 4 times as large as the crystal's primitive cell. That folds the bands, so the next band can be the same one, brought from another wavevector.", "These masses can depend strongly on the U, and with the same U two codes differed by a quarter in one of our tests. Real carriers in such a crystal may hop as small polarons, which are left out.", "The remaining notes are on the crystal's structure and ground state.", "r²SCAN binds monovalent Cu in halides too weakly against divalent Cu and the metal, by 0.3 to 0.5 eV for each Cu atom in our tests against measurement. So it makes the real CuCl, CuBr and CuI unstable, and halides with less Cu too stable.", "In our tests on five chlorides and bromides, the gap in r²SCAN with a U was up to 1.5 eV too narrow.", "r²SCAN+U+rVV10 can choose the wrong magnetic order, or give one to a crystal that really has none."], "caution": "Some of these results are doubtful; see the notes after them.", "values": {"electron_mass_mₑ": 11, "electron_masses_by_direction_mₑ": {"in the ab plane": 19, "along c": 6.2}, "electron_density_of_states_mass_mₑ": 5.8, "effective_density_of_conduction_states_at_300_K_per_cm3": 3.5e+20, "distance_to_the_next_conduction_band_of_its_spin_eV": 0.0, "hole_mass_mₑ": 20, "hole_masses_by_direction_mₑ": {"in the ab plane": 23, "along c": 16}, "hole_density_of_states_mass_mₑ": 11, "effective_density_of_valence_states_at_300_K_per_cm3": 9.3e+20, "distance_to_the_next_valence_band_of_its_spin_eV": 0.0}, "structure": {"cell": {"a": 5.252, "c": 10.205}, "sites": [["Cu", "2e", 0, 0, 0], ["Fe", "2b", 0.5, 0, 0.25], ["Cl", "8n", 0.2504, 0.2573, 0.6257]], "relaxed_in": "r²SCAN+U+rVV10 (U = 2.5 eV on Fe)", "starting_structure": "a calculated one from the Alexandria database"}, "ground_state": {"method": "r²SCAN+U+rVV10", "program": "dft", "energy_above_hull_meV_per_atom": 72, "magnetic_order": "antiferromagnetic"}, "notes_on_the_results": {"notes": ["The gap of these bands, 1.04 eV, is well under HSE06's, 1.96, but HSE06 can overstate the gaps of such compounds, so either may be the nearer."], "on_the_method": {"known_error": "We have no test on magnets or on bands as narrow as its electrons' and holes', whose masses depend strongly on the functional and the U, and whose real carriers often hop as small polarons."}}, "run_times": {"this_property": ["r²SCAN+U+rVV10 single point with band energies, 10 runs (48 atoms, 32 k-points, spin-polarised): from 45 s (bands at 12 k-points) to 13 min (bands at 108 k-points) on 16 vCPUs, summing to 65 min.", "BoltzTraP2, band interpolation and Boltzmann transport (48 atoms, 90 bands, 64 irreducible k-points): 5 s on 4 vCPUs (AMD EPYC).", "Together these used 17 vCPU-hours."]}}